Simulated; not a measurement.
{"formula": "YRh2", "space_group": "Fd-3m", "property": "surface energy and work function", "of": {"face": "(1 1 0)", "terminations": ["Rh, with YRh at 1.33 Å beneath it as cut", "YRh, with Rh at 1.32 Å beneath it as cut"]}, "method": {"name": "r²SCAN on a slab", "program": "dft", "known_error": "In our r²SCAN tests, work functions were 0.2 eV too low on average and up to 0.7 (37 faces of 16 crystals), and five elements' mean surface energies within 21% of measurement; compounds' are untested."}, "notes": ["The surface stress is rough: in our test on one face of a metal, it went from 0.8 to 1.9 N/m with the mesh and the thickness.", "The cut breaks 35.2 Y–Rh (3.11 Å), 15.1 Rh–Rh (2.65 Å) and 5.0 Y–Y (3.25 Å) bonds per nm², for the two new faces together.", "The slab's two sides differ, so its energy and stress are their means, and any pair of numbers is in the order of the terminations.", "The slab is bare and stoichiometric. A learned potential (PET-OMat) chose its cut and starting positions, from which r²SCAN relaxed it, with its middle held. A reconstruction may have been missed, and no other thickness was tried."], "structure": {"origin_choice": 2, "cell": {"a": 7.499}, "sites": [["Y", "8a", 0.125, 0.125, 0.125], ["Rh", "16d", 0.5, 0.5, 0.5]], "relaxed_in": "r²SCAN", "starting_structure": "a measured one from the Crystallography Open Database", "slab": {"atoms": 30, "thickness_A": 13.3, "surface_cell": {"a": 5.3, "b": 7.5, "gamma": 90.0}}}, "values": {"mean_surface_energy_J_per_m2": 2.01, "work_function_eV": [4.1, 3.5], "mean_tensile_surface_stress_averaged_over_directions_N_per_m": 1.4, "outer_atoms_move_out_from_slab_middle_A": [{"Rh": -0.16}, {"Y": -0.13, "Rh": -0.24}]}, "ground_state": {"method": "r²SCAN", "program": "dft", "energy_above_hull_meV_per_atom": 0, "magnetic_order": "none"}, "notes_on_the_results": {"notes": ["Another cut of this face gives 1.94 J/m²."]}, "run_times": {"this_property": ["The learned potential PET-OMat, first guess at the structure, which DFT may not use (6 atoms): 15 s on 4 vCPUs (AMD EPYC).", "The learned potential PET-OMat, screening and relaxations of candidate slabs, 4 runs (at most 112 atoms): from 44 s (1 face) to 3.5 min (7 faces) on 16 vCPUs (AMD EPYC), summing to 5.7 min.", "r²SCAN relaxation in a fixed cell, 2 runs (cell with vacuum, 4 steps): 69 s (24 atoms, 49 k-points) and 3.7 min (30 atoms, 35 k-points) on 4 vCPUs (Intel Xeon 6975P-C).", "r²SCAN relaxation in a fixed cell (48 atoms, 28 k-points, cell with vacuum, 6 steps): 7 s on one H100 GPU.", "r²SCAN relaxation in a fixed cell, 5 runs (cell with vacuum): from 29 s (24 atoms, 49 k-points, 5 steps) to 89 s (48 atoms, 28 k-points, 5 steps) on 16 vCPUs (AMD EPYC), summing to 4.8 min.", "r²SCAN single point, 7 runs: from 40 s (6 atoms, 2,178 k-points) to 8.0 min (30 atoms, 88 k-points, cell with vacuum) on 4 vCPUs, summing to 17 min.", "r²SCAN single point, 2 runs (48 atoms, cell with vacuum): 5 s (64 k-points) and 6 s (66 k-points) on one H100 GPU.", "r²SCAN single point, 5 runs: from 38 s (24 atoms, 121 k-points, cell with vacuum) to 81 s (48 atoms, 66 k-points, cell with vacuum) on 16 vCPUs (AMD EPYC), summing to 5.1 min.", "Together these used 5.7 vCPU-hours and 18 s of an H100.", "These runs were for 8 cuts of its faces together."]}}